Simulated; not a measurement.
{"formula": "CuGeO3", "space_group": "C2/m", "property": "magnetic ordering temperature, exchange couplings and magnons", "method": {"name": "r²SCAN+U+rVV10 (U = 3 eV on Cu) fit to collinear orders' energies, with a classical Monte Carlo", "program": "The DFT code and UppASD 6.0.2", "known_error": "Our tests had too few crystals with such spins to give its error."}, "notes": ["These values belong to the calculated collinear order, which may well not be the real one, and another order would have others.", "The couplings are from the energies of collinear orders, with the relaxed crystal held. 29 runs were made, in cells of up to 30 atoms. The k-meshes have 96 to 288 points.", "Without a U, this fit gave KCuF₃ five times its measured temperature, so with spins on Cu its temperatures may be far too high.", "The model leaves out anisotropy, which can hold a collinear order against a small gain.", "The Curie–Weiss temperature is much rougher than an ordering temperature, and can have the wrong sign where couplings compete.", "A coupling's neighbours are the number of such pairs that an atom of its first site has, on average.", "With the same couplings, quantum spins S would have mean-field and Curie–Weiss temperatures (S + 1)/S times as large as these classical ones.", "With a U the couplings and magnons may still be too strong. Classical spins order too low, which can hide that in the temperature.", "The remaining notes are on the crystal's structure and ground state.", "In our tests on ten oxides and oxychlorides of divalent Cu, the gap in r²SCAN with a U missed measured ones by 0.4 eV on average, and was from 1.0 too narrow to 0.4 too wide.", "r²SCAN+U+rVV10 can choose the wrong magnetic order, or give one to a crystal that really has none."], "caution": "Some of these results are doubtful; see the notes after them.", "structure": {"cell": {"a": 11.325, "b": 2.972, "c": 6.784, "beta": 101.43}, "sites": [["Cu", "4i", 0.1221, 0, 0.421], ["Ge", "4i", 0.3873, 0, 0.1722], ["O", "4i", 0.1489, 0, 0.9642], ["O", "4i", 0.319, 0, 0.3856], ["O", "4i", 0.4556, 0, 0.7397]], "relaxed_in": "r²SCAN+U+rVV10 (U = 3 eV on Cu)", "starting_structure": "a calculated one from the Alexandria database"}, "values": {"neel_temperature_K": null, "mean_field_temperature_K": null, "curie_weiss_temperature_K": -23, "model_keeps_the_order": false, "magnon_bandwidth_meV": null, "mean_spins_with_what_they_induce_μB": {"Cu": 1.0}, "chief_couplings": [{"pair": "Cu–Cu", "distance_Å": 2.97, "neighbours": 2, "spins": "opposed", "J_meV": -0.85}, {"pair": "Cu–Cu", "distance_Å": 3.16, "neighbours": 1, "spins": "opposed", "J_meV": -1.12}, {"pair": "Cu–Cu", "distance_Å": 3.24, "neighbours": 2, "spins": "half opposed", "J_meV": 0.14}, {"pair": "Cu–Cu", "distance_Å": 4.34, "neighbours": 2, "spins": "parallel", "J_meV": -0.39}, {"pair": "Cu–Cu", "distance_Å": 5.83, "neighbours": 1, "spins": "parallel", "J_meV": -0.04}, {"pair": "Cu–Cu", "distance_Å": 5.94, "neighbours": 2, "spins": "parallel", "J_meV": -1.2}, {"pair": "Cu–Cu", "distance_Å": 6.73, "neighbours": 2, "spins": "opposed", "J_meV": -0.02}, {"pair": "Cu–Cu", "distance_Å": 6.78, "neighbours": 2, "spins": "opposed", "J_meV": -0.03}, {"pair": "Cu–Cu", "distance_Å": 7.06, "neighbours": 2, "spins": "half opposed", "J_meV": -0.04}]}, "ground_state": {"method": "r²SCAN+U+rVV10", "program": "dft", "energy_above_hull_meV_per_atom": 77, "magnetic_order": "antiferromagnetic"}, "notes_on_the_results": {"notes": ["They are fitted to E = −Σ J e·e over pairs of unit vectors, so a positive J favours parallel spins. There are 14 couplings, out to 7.4 Å, which take in those of longer bonds. Of the couplings, 5 are too small to tell from none, and taken as none. The fit misses the energies by 0.02 meV per spin, where those energies span 4.3 meV per spin. One of the orders lies 1.3 meV per spin below the calculated order.", "All of one atom's couplings add up to: Cu −0.31 meV. In such a sum each counts as positive where it favours this order. In the model, parallel spins lie 2.8 meV per spin above this order, with the structure held.", "Cooled in UppASD, the model ends in a spiral or canted state, 2.0 meV per spin below this order. In that state the Cu–Cu pairs at 2.97 Å that are opposed in this order have a mean cosine of −0.09, and the Cu–Cu pairs at 5.94 Å that are parallel in this order have a mean cosine of −0.98.", "In a classical Monte Carlo (UppASD) the cooled state orders at 6.3 K, against 14 K in mean field. Since that state isn't the collinear order that was calculated, neither of its temperatures is given as a value. In one direction its order has next to no stiffness, since its layers or chains are hardly coupled or since couplings cancel, and a lone layer or chain of such spins never quite orders. So the Monte Carlo's figure is only an estimate: the temperature at which the order spreads across the finite sample that was simulated, or across one of its layers. Whether and where the real crystal orders would depend on its anisotropy and on quantum fluctuations, which are left out.", "The remaining notes are on the crystal's structure and ground state.", "Another structure of this formula, one from the Materials Project in space group Pmma, lies 33 meV per atom below the crystal."]}, "run_times": {"this_property": ["r²SCAN+U+rVV10 single point, 29 runs (spin-polarised): from 9 s (20 atoms, 144 k-points) to 1.7 min (30 atoms, 96 k-points) on 16 vCPUs (Intel Xeon), summing to 20 min.", "UppASD, classical Heisenberg Monte Carlo temperature scan with the model's ground state (4 spins and 32 couplings per cell, supercells of some thousands of spins): 58 s on 16 vCPUs (AMD EPYC).", "Together these used 5.7 vCPU-hours."]}}